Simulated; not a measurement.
{"formula": "C10H6Br2O2S3", "space_group": "P-1", "property": "orbital make-up of the electronic states", "method": {"name": "r²SCAN+rVV10, with Löwdin's projections of the states", "program": "our DFT code", "known_error": "In our tests on 61 crystals, our DFT code and VASP agreed within 0.05 eV on a centre and 1 point on a share nine times in ten, but another choice of orbitals often changes a share by 10 to 60% of itself, and typically moves a centre by 0.1 eV, or by 0.3 for an early metal's d and 0.7 for a metal's p."}, "notes": ["Our DFT code projects the states on free atoms' orbitals, made orthogonal by Löwdin's method, and our own script averages over energy, so counts and shares are approximate.", "A shell's centre is the mean energy of the middle 80% of its filled states, over all its element's atoms, and its marks are the means around their 10% and 90% points. Its count includes its share of the bonds, so a formally empty shell has one too.", "What a shell has below the lowest energy that is counted, as in the 2s bands of N, O and F, is left out, so its count can be short.", "Energies are from the valence-band top, and states are counted down to −12 eV. A shell may have gaps between its marks, so its centre is a mean and needn't be a level. Weight in a distant band can pull a mark far out, and the centre too.", "The shares of the highest filled and the lowest empty state are means over any states that are degenerate with them. Those within 0.3 eV can differ, since a flatter band nearby can outweigh that state.", "The rest of the states lies in shells that aren't named, such as most elements' outer s, or in no orbital, as between the atoms.", "These states are calculated without spin–orbit coupling, which would split Br 4p.", "The remaining notes are on the crystal's structure and ground state.", "In a crystal of molecules, the gap in r²SCAN+rVV10 was typically 35 to 45% narrower than by G₀W₀ in our tests."], "structure": {"cell": {"a": 5.749, "b": 10.478, "c": 10.856, "alpha": 73.03, "beta": 88.05, "gamma": 79.47}, "sites": [["C", "2i", 0.0129, 0.2881, 0.1696], ["C", "2i", 0.0512, 0.4852, 0.7055], ["C", "2i", 0.0607, 0.7268, 0.6945], ["C", "2i", 0.0763, 0.2404, 0.8083], ["C", "2i", 0.0978, 0.6185, 0.643], ["C", "2i", 0.1297, 0.6866, 0.1623], ["C", "2i", 0.145, 0.5453, 0.2225], ["C", "2i", 0.1415, 0.8425, 0.613], ["C", "2i", 0.2393, 0.8194, 0.5033], ["C", "2i", 0.3514, 0.4376, 0.2202], ["H", "2i", 0.0152, 0.1952, 0.1427], ["H", "2i", 0.1044, 0.6279, 0.897], ["H", "2i", 0.1364, 0.936, 0.637], ["H", "2i", 0.2658, 0.7312, 0.1025], ["H", "2i", 0.3982, 0.3681, 0.3164], ["H", "2i", 0.5053, 0.4792, 0.176], ["O", "2i", 0.2879, 0.4071, 0.9904], ["O", "2i", 0.4831, 0.2074, 0.1628], ["S", "2i", 0.23, 0.6589, 0.4949], ["S", "2i", 0.2532, 0.3405, 0.7095], ["S", "2i", 0.3038, 0.329, 0.1251], ["Br", "2i", 0.1847, 0.0533, 0.8628], ["Br", "2i", 0.3754, 0.9387, 0.3702]], "relaxed_in": "r²SCAN+rVV10", "starting_structure": "a measured one from the Crystallography Open Database"}, "values": {"filled_shells": {"C 2p": {"electrons_per_atom": 2.7, "centre_eV": -5.3, "lower_mark_eV": -9.3, "upper_mark_eV": -1.2}, "H 1s": {"electrons_per_atom": 0.6, "centre_eV": -6.29, "lower_mark_eV": -9.3, "upper_mark_eV": -3.9}, "O 2p": {"electrons_per_atom": 4.8, "centre_eV": -3.96, "lower_mark_eV": -7.4, "upper_mark_eV": -2.3}, "S 3p": {"electrons_per_atom": 3.0, "centre_eV": -4.49, "lower_mark_eV": -8.4, "upper_mark_eV": -1.3}, "Br 4p": {"electrons_per_atom": 4.9, "centre_eV": -3.01, "lower_mark_eV": -6.2, "upper_mark_eV": -1.2}}, "shares_within_0.3_eV_of_the_valence_band_top_percent": {"C 2p": 75, "Br 4p": 19, "S 3p": 2, "O 2p": 1, "H 1s": 1, "the rest": 3}, "shares_within_0.3_eV_of_the_conduction_band_bottom_percent": {"C 2p": 66, "S 3p": 21, "Br 4p": 3, "H 1s": 2, "O 2p": 1, "the rest": 6}, "shares_of_the_highest_filled_state_percent": {"C 2p": 74, "Br 4p": 21, "S 3p": 2, "O 2p": 1, "H 1s": 1, "the rest": 2}, "shares_of_the_lowest_empty_state_percent": {"C 2p": 65, "S 3p": 22, "H 1s": 3, "Br 4p": 2, "O 2p": 1, "the rest": 6}}, "ground_state": {"method": "r²SCAN+rVV10", "program": "our DFT code", "energy_above_hull_meV_per_atom": 294, "magnetic_order": "none"}, "run_times": {"this_property": ["Our DFT code, r²SCAN+rVV10 single point with density of states (46 atoms, 45 k-points, 360-point k-mesh for the density of states): 2.2 min on 16 vCPUs (AMD EPYC)."]}}